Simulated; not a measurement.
{"formula": "Sn2Nb2O7", "space_group": "Fd-3m", "property": "elastic stiffness", "method": {"name": "r²SCAN, from the stresses under strains of about 1% with the atoms relaxed, at 0 K", "program": "dft", "known_error": "In our tests of r²SCAN on semiconductors and insulators without moments, the bulk modulus was typically 6% from the measured one (167 crystals), and the shear modulus 4%, mostly too high (57)."}, "notes": ["The constants are the independent ones, in Voigt's notation.", "The first three moduli are a polycrystal's, as Hill's means of Reuss's and Voigt's bounds, and they give the sound speeds and the Debye temperature. The hydrostatic bulk modulus is a single crystal's, in the limit of zero pressure. The minimum conductivity is Cahill's estimate of what vibrations alone would carry in the same solid fully disordered, at high temperature, and isn't the crystal's.", "An elastically stable crystal can still have unstable vibrations.", "The values leave out spin–orbit coupling."], "values": {"bulk_modulus_GPa": 153, "shear_modulus_GPa": 85.9, "young_modulus_GPa": 217, "poisson_ratio": 0.26, "elastically_stable": true, "elastic_constants_GPa": {"C11": 250, "C12": 104, "C44": 95.5}, "density_g_per_cm3": 5.94, "hydrostatic_bulk_modulus_GPa": 153, "bulk_modulus_bounds_GPa": [153, 153], "shear_modulus_bounds_GPa": [85.1, 86.6], "universal_anisotropy_index": 0.09, "bulk_over_shear_modulus": 1.78, "young_moduli_along_x_y_z_GPa": [189, 189, 189], "linear_compressibilities_along_x_y_z_per_TPa": [2.18, 2.18, 2.18], "longitudinal_sound_speed_km_per_s": 6.71, "transverse_sound_speed_km_per_s": 3.8, "mean_sound_speed_km_per_s": 4.23, "debye_temperature_K": 527, "minimum_lattice_thermal_conductivity_W_per_m_K": 1.4}, "structure": {"origin_choice": 2, "cell": {"a": 10.618}, "sites": [["Sn", "16c", 0, 0, 0], ["Nb", "16d", 0.5, 0.5, 0.5], ["O", "8a", 0.125, 0.125, 0.125], ["O", "48f", 0.4363, 0.125, 0.125]], "relaxed_in": "r²SCAN", "starting_structure": "a calculated one from the Materials Project"}, "ground_state": {"method": "r²SCAN", "program": "dft", "energy_above_hull_meV_per_atom": 144, "magnetic_order": "none"}, "notes_on_the_results": {"notes": ["The remaining notes are on the crystal's structure and ground state.", "At its size, the gap in r²SCAN is typically 20 to 40% too narrow, by our tests, and can be under half the real one."]}, "run_times": {"this_property": ["r²SCAN relaxation in a fixed cell for the elastic constants, 2 runs (22 atoms, 4×4×4 k-mesh, 4 steps): 11 to 15 s each on 16 vCPUs (AMD EPYC)."]}}